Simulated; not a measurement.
{"title": "Selective deposition: binding and first reactions of Ru(EtCp)₂ [bis(ethylcyclopentadienyl)ruthenium] on amorphous HfO₂ with 6.7 OH per nm²", "notation": "A star marks what is bound to the surface. EtCp is ethylcyclopentadienyl.", "series": [{"series": "Selective deposition: Ru(EtCp)₂ [bis(ethylcyclopentadienyl)ruthenium] on each surface", "what_changes": "the surface"}, {"series": "Selective deposition: each precursor on amorphous HfO₂ with 6.7 OH per nm²", "what_changes": "the precursor"}], "method": {"slab": "The slab was cut from a glass that the learned potential PET-MAD-S 1.6 quenched from the melt, and that r²SCAN+rVV10 relaxed to zero stress. Its lower part is held, and carries three split water molecules. That potential placed the water, and annealed the slab, and r²SCAN+rVV10 then chose among several forms. For this record DFT relaxed all but the 49 held atoms of the slab's 105 (Hf₂₈H₁₄O₆₃), in a periodic cell of 11.05 by 10.82 Å at 92° (1.19 nm²) that is 35 Å high.", "dft": "Plane-wave PAW DFT, with a cutoff of 540 eV (around which the plane waves fade out), the Γ point alone, Gaussian smearing of 0.01 eV and a dipole correction. Each gas is one molecule in a box, at the same cutoff. Structures were converged on r²SCAN+rVV10's own forces, to 0.03 eV/Å unless a doubt says otherwise, by our optimiser, in which a learned potential only chooses the next point. Each energy is then a single point with a search for lower electronic states, magnetic ones included. The values in HSE06-D3(BJ), optB88-vdW, rev-vdW-DF2 and ωB97M-V are such single points on r²SCAN+rVV10's structures, and not those methods' own minima or saddles.", "search_for_poses": "Poses of the whole molecule were proposed by the learned potential PET-MAD-S 1.6.0 and another learned potential, from 240 starts and by brief heating. DFT relaxed 7 of the lowest. The bound state is the lowest that stayed whole, of those and of the reactions' own starts, and a lower one may exist.", "search_for_reactions": "The sorts of reaction were chosen by rule, from the molecule's groups and the face's sites. Each was searched with the potential PET-MAD (PET-MAD-S 1.6, learned from r²SCAN without spin), with D3(BJ) added, from many docked starts at a few sites of each kind and from the lowest poses, by climbing from half-made bonds and by driving them. A second search with a learned potential proposed further paths. DFT followed the likeliest paths of the likeliest sorts, going by their tops and by how firmly their products are held. A product is its own path's, and a lower one may lie at another site. A saddle has a negative curvature in DFT, and was followed down on both sides. No barrier was searched for between the gas, the bound state and a path's own start. A lower path, or another reaction altogether, may exist.", "warnings": "The optimiser's points go through the program's interface for dynamics, which can warn of a trajectory's energy whenever the search jumps to an unrelated structure. A real change of electronic state at a given structure shows against its single point, and is then listed as a doubt.", "states": "All of these are r²SCAN+rVV10's, unless a key names another method. An atom's number is its place in the cell, and a bonded neighbour is any atom within about 1.3 times the sum of the covalent radii, which at a saddle can be a mere contact. Energies count from the surface before the step, with any arriving gas far away. An imaginary wavenumber is from DFT's curvature along a direction that the optimiser's model gave, so its size is a lower limit. A slab's gap and edges are those of the whole thin slab at its k-points, surface states and underside included, so they aren't the material's own. Where a molecule has no bound empty level, its LUMO is a state of its box. The dipole is the whole cell's, and is positive where its positive end is on top. Lists of vibrations hold the other atoms still, and so can give a smaller imaginary one. Positions are those of the molecule and the atoms that hold it, with the vacuum along +z."}, "known_errors": ["This method's transition states missed our check against measurements: r²SCAN+rVV10 put 18 of 19, mostly of small molecules on silicon and metals, lower against the gas than experiments do, and was off by 0.38 eV on average (76% of their mean size, or 3.7 decades in a rate at 250 °C), and rev-vdW-DF2 by 0.30 eV (59%). A second check judged r²SCAN+rVV10's mean errors by pass marks that we fixed beforehand. Its measurements are mostly of small molecules, and its desorptions mostly of weakly bound ones, near 200 K. The 55 free-energy barriers to desorption from metals were 22% off, mostly too high, which passes, but is no better than guessing one value for all (rev-vdW-DF2 was 30% off, mostly too low, and misses). Without Au and Ag r²SCAN+rVV10's error is 32%, which would miss. The 31 on bare oxides and graphite were 18% off, which passes (rev-vdW-DF2 was 29% off, and misses). The 20 prefactors of desorption were 1.5 decades off, mostly too high, which only just passes, but is no better than guessing one value for all. The 16 free-energy barriers to a first reaction on metals were 26% off, mostly too low, which misses (rev-vdW-DF2 was 26% off, mostly too low, and misses). The 14 free-energy barriers to a layer's decomposition on metals were 51% off, mostly too high, which misses, and is no better than guessing one value for all (rev-vdW-DF2 was 50% off, and misses). The worst was four times too high, in a perfect layer that left its fragments no free site, and 3 more layers gave no value. The 10 chances that a precursor reacts at a collision were 4.2 decades off, too high in 8, which misses, and is no better than guessing one value for all (rev-vdW-DF2 was 4.0 decades off, too high in 8, and misses). About half of those references are our estimates from the dose that saturates a face, whereas the calculation is for its best site. The 12 chances that H₂ or CH₄ reacts at a collision with a metal were 1.6 decades off, too high in 12, which passes (rev-vdW-DF2 was 1.0 decades off, too high in 10, and passes). The 43 full layers' densities were 27% off, which misses. On metals the outcome was right for 42 of 43 molecules that react on heating, and 18 of 27 that leave whole, which misses. Another 5 of its slowest cases hadn't ended. No rate was checked for a precursor of Mo, Ru or Hf, on a native oxide, or for any precursor on a layer.", "In r²SCAN+rVV10, 39 bound states moved by 0.02 eV on average (1% of the binding), and by 0.2 eV at most. The tops of 34 fastest reactions moved by 0.11 eV (11% of the barrier): four were lower by 0.1 to 0.5 eV, and three were higher, the worst by 0.8 and 1.2 eV. Once a slower reaction's top fell by 0.5 eV, which made it the fastest. Both searches share their potentials and their rules for sites, so they can miss the same path.", "Outside the rates, energies are electronic ones, extrapolated to no smearing, with no zero-point, thermal or entropy terms and no spin–orbit coupling. They hold for this slab and coverage, and the slab's size wasn't varied for this case.", "The face is one ideal slab, without steps, defects or impurities other than any that its description names, and it carries one such molecule in each cell.", "These are calculated steps on ideal slabs, and no forecast of whether or where a film grows, even where the methods agree. A rule that we built on such steps called 22 of 50 published cases of selective deposition rightly (44%), where always saying “no selectivity” gets 25."], "doubts": ["This is one patch of 1.2 nm² of one glass, whose sites differ from each other and from other patches'.", "Some of these results are doubtful; see the notes after them."], "binding": {"value": {"quantity": "adsorption energy, which is negative where it binds. With its sign turned it's the barrier to desorption, if none lies in the way of adsorption", "eV": {"r²SCAN+rVV10": -1.4, "HSE06-D3(BJ)": -1.65, "optB88-vdW": -1.54, "rev-vdW-DF2": -1.16, "ωB97M-V": -1.52}, "agreement": "The slab's 5 methods with dispersion agree on the sign, and span 0.49 eV, or 35% of r²SCAN+rVV10's value."}, "relaxed_poses_above_the_lowest_in_r²SCAN+rVV10_eV": "0.00, 0.05, 0.08, 0.09, 0.13, 0.13, 0.14. These are the relaxations' own energies, before any search for a lower magnetic state.", "held_by": "no bond or hydrogen bond, going by distances", "shortest_distances_Å": {"its H to the face's Hf": 2.99}, "states": {"the surface alone": {"bonded_neighbours_Å": {"Hf52": "O43 2.03, O44 2.04, O63 2.07, O61 2.13, O66 2.15, O34 2.16", "Hf71": "O100 2.00, O56 2.04, O80 2.06, O70 2.12, O67 2.20, O61 2.25"}, "bader_charges_e": {"Hf52": 2.75, "Hf71": 2.71}, "gap_eV": {"r²SCAN+rVV10": 4.29, "HSE06-D3(BJ)": 5.31}, "band_edges_from_the_vacuum_eV": {"r²SCAN+rVV10": {"highest_filled": -5.69, "lowest_empty": -1.4}, "HSE06-D3(BJ)": {"highest_filled": -6.39, "lowest_empty": -1.07}}, "dipole_e_Å": 0.45}, "the free molecule": {"bonded_neighbours_Å": {"Ru106": "10 C at 2.18 to 2.19", "H114": "C107 1.08", "H122": "C113 1.08"}, "bader_charges_e": {"Ru106": 0.66, "H114": 0.04, "H122": 0.04}, "homo_lumo_gap_eV": {"r²SCAN+rVV10": 4.27, "HSE06-D3(BJ)": 5.01}}, "the bound molecule": {"bonded_neighbours_Å": {"Hf52": "O43 2.02, O44 2.04, O63 2.07, O61 2.13, O34 2.15, O66 2.17", "Hf71": "O100 2.01, O56 2.04, O80 2.06, O70 2.12, O67 2.20, O61 2.23", "Ru106": "10 C at 2.17 to 2.20", "H114": "C107 1.08", "H122": "C113 1.08"}, "bader_charges_e": {"Hf52": 2.74, "Hf71": 2.71, "Ru106": 0.63, "H114": 0.04, "H122": 0.08, "sum over the atoms from the gas": 0.01}, "gap_eV": {"r²SCAN+rVV10": 3.64, "HSE06-D3(BJ)": 4.76}, "dipole_e_Å": 0.49}}, "vibrations": {"method": "r²SCAN+rVV10, harmonic, with imaginary wavenumbers written as negative", "moving_atoms": "C14H18Ru", "zero_point_energy_less_the_reactants_eV": 0.02, "wavenumbers_per_cm": [3230, 3224, 3213, 3205, 3198, 3195, 3180, 3178, 3113, 3102, 3097, 3085, 3051, 3033, 3029, 3013, 3010, 2982, 1502, 1496, 1491, 1485, 1483, 1477, 1472, 1466, 1416, 1414, 1399, 1394, 1391, 1388, 1378, 1374, 1332, 1327, 1286, 1281, 1246, 1240, 1229, 1218, 1092, 1077, 1071, 1068, 1066, 1054, 1053, 1045, 1033, 1027, 988, 975, 921, 917, 914, 905, 887, 874, 867, 847, 840, 835, 832, 824, 790, 788, 683, 635, 618, 611, 604, 594, 483, 467, 438, 421, 399, 376, 347, 337, 281, 248, 242, 229, 195, 176, 121, 98, 94, 85, 69, 62, 52, 46, 40, 29, 18]}, "positions_Å": "O34 7.73 4.50 11.96; O43 6.85 1.81 12.20; O44 5.78 4.24 13.61; Hf52 7.49 3.13 13.59; O56 6.73 6.89 13.47; O61 8.28 4.73 14.75; O63 8.86 1.73 14.26; O66 6.57 1.86 15.09; O67 7.95 8.76 14.84; O70 5.90 5.30 15.83; Hf71 7.43 6.69 15.37; O80 9.47 6.84 15.63; O100 6.66 7.62 16.97; Ru106 8.44 2.84 19.50; C107 8.50 4.51 18.08; C108 9.60 4.64 18.98; C109 9.94 5.84 19.80; C110 10.95 6.73 19.07; C111 10.41 3.47 18.82; C112 9.82 2.63 17.82; C113 8.62 3.27 17.37; H114 7.70 5.23 17.96; H115 9.02 6.41 20.00; H116 10.35 5.53 20.77; H117 11.88 6.18 18.89; H118 11.19 7.62 19.65; H119 10.56 7.04 18.10; H120 11.32 3.25 19.37; H121 10.21 1.68 17.48; H122 7.94 2.91 16.62; C123 7.01 1.28 20.02; C124 8.28 0.96 20.60; C125 9.09 -0.28 20.39; C126 8.87 -0.97 19.05; C127 8.60 2.02 21.51; C128 7.54 2.98 21.48; C129 6.55 2.52 20.56; H130 6.49 0.67 19.29; H131 10.15 -0.03 20.52; H132 8.85 -0.98 21.20; H133 9.09 -0.29 18.23; H134 7.84 -1.32 18.94; H135 9.52 -1.84 18.95; H136 9.50 2.08 22.10; H137 7.50 3.89 22.06; H138 5.61 3.00 20.35"}, "reactions": [{"sort": "exchange of its EtCp with the face's O–H", "equation": "O–H* + Ru(EtCp)₂ → O–Ru(EtCp)* + EtCpH", "reacting_bonds": {"where_the_path's_search_began": "at an OH bonded to two Hf, with that group's own hydrogen", "bonds_to_form": ["H99–C123", "Ru106–O72"], "bonds_to_break": ["O72–H99"], "bonds_free_to_break_or_stay": ["Ru106–C123", "Ru106–C124", "Ru106–C127", "Ru106–C128", "Ru106–C129"]}, "outcome": "One saddle was found on the path. The product has a lower form, which a learned potential found and DFT relaxed, and the way to it wasn't calculated.", "values": [{"quantity": "barrier, from the bound molecule to the highest saddle", "eV": {"r²SCAN+rVV10": 2.07, "HSE06-D3(BJ)": 2.37, "optB88-vdW": 1.95, "rev-vdW-DF2": 1.98, "ωB97M-V": 2.43}, "agreement": "The slab's 5 methods with dispersion span 0.48 eV, or 23% of r²SCAN+rVV10's value."}, {"quantity": "energy of the highest saddle, from the reactants apart", "eV": {"r²SCAN+rVV10": 0.67, "HSE06-D3(BJ)": 0.73, "optB88-vdW": 0.4, "rev-vdW-DF2": 0.82, "ωB97M-V": 0.91}, "agreement": "The slab's 5 methods with dispersion agree on the sign, and span 0.51 eV, or 76% of r²SCAN+rVV10's value."}, {"quantity": "reaction energy with all the products on the surface, from the reactants apart", "eV": {"r²SCAN+rVV10": -0.1, "HSE06-D3(BJ)": 0.0, "optB88-vdW": -0.37, "rev-vdW-DF2": 0.07, "ωB97M-V": 0.14}, "agreement": "The slab's 5 methods with dispersion disagree on the sign, and span 0.51 eV, or 510% of r²SCAN+rVV10's value."}, {"quantity": "reaction energy with the by-product in the gas, from the reactants apart", "eV": {"r²SCAN+rVV10": 1.28, "HSE06-D3(BJ)": 1.24, "optB88-vdW": 1.08, "rev-vdW-DF2": 1.4, "ωB97M-V": 1.3}, "agreement": "The slab's 5 methods with dispersion agree on the sign, and span 0.32 eV, or 25% of r²SCAN+rVV10's value."}, {"quantity": "the same, with the product in its settled form", "eV": {"r²SCAN+rVV10": 1.17, "HSE06-D3(BJ)": 1.15, "optB88-vdW": 1.01, "rev-vdW-DF2": 1.32, "ωB97M-V": 1.15}, "agreement": "The slab's 5 methods with dispersion agree on the sign, and span 0.31 eV, or 26% of r²SCAN+rVV10's value."}, {"quantity": "desorption energy of the by-product, which includes the surface's relaxation afterwards, with no barrier searched for", "eV": {"r²SCAN+rVV10": 1.38, "HSE06-D3(BJ)": 1.23, "optB88-vdW": 1.45, "rev-vdW-DF2": 1.33, "ωB97M-V": 1.15}, "agreement": "The slab's 5 methods with dispersion agree on the sign, and span 0.30 eV, or 22% of r²SCAN+rVV10's value."}], "states": [{"state": "the path's start", "is": "a minimum", "energy_eV": -1.28, "lengths_Å": {"H99–C123": 2.45, "Ru106–O72": 3.56, "O72–H99": 0.98, "Ru106–C123": 2.21, "Ru106–C124": 2.22, "Ru106–C127": 2.18, "Ru106–C128": 2.16, "Ru106–C129": 2.19}, "bonded_neighbours_Å": {"O72": "H99 0.98, Hf74 2.11, Hf55 2.18", "H99": "O72 0.98", "Ru106": "10 C at 2.16 to 2.22", "C123": "H130 1.08, C129 1.43, C124 1.43, Ru106 2.21", "C124": "C127 1.43, C123 1.43, C125 1.50, Ru106 2.22", "C127": "H136 1.08, C128 1.43, C124 1.43, Ru106 2.18", "C128": "H137 1.08, C129 1.43, C127 1.43, Ru106 2.16", "C129": "H138 1.08, C128 1.43, C123 1.43, Ru106 2.19"}, "bader_charges_e": {"O72": -1.33, "H99": 0.59, "Ru106": 0.62, "C123": -0.14, "C124": -0.09, "C127": -0.12, "C128": -0.11, "C129": -0.11, "sum over the atoms from the gas": 0.04}, "gap_eV": {"r²SCAN+rVV10": 3.76, "HSE06-D3(BJ)": 4.86}, "dipole_e_Å": 0.57}, {"state": "the saddle", "is": "a saddle", "energy_eV": 0.67, "lengths_Å": {"H99–C123": 1.14, "Ru106–O72": 2.99, "O72–H99": 1.8, "Ru106–C123": 2.43, "Ru106–C124": 2.32, "Ru106–C127": 2.22, "Ru106–C128": 2.16, "Ru106–C129": 2.19}, "angles_deg": {"O72–H99–C123": 166, "Ru106–C123–H99": 75, "H99–O72–Ru106": 53, "C123–Ru106–O72": 64, "C124–Ru106–O72": 83, "C127–Ru106–O72": 118, "C128–Ru106–O72": 124, "C129–Ru106–O72": 89}, "imaginary_wavenumber_per_cm": 250, "bonded_neighbours_Å": {"O72": "Hf74 2.02, Hf55 2.04", "H99": "C123 1.14", "Ru106": "10 C at 2.12 to 2.43", "C123": "H130 1.10, H99 1.14, C129 1.49, C124 1.50, Ru106 2.43", "C124": "C127 1.40, C125 1.49, C123 1.50, Ru106 2.32", "C127": "H136 1.08, C124 1.40, C128 1.44, Ru106 2.22", "C128": "H137 1.08, C129 1.41, C127 1.44, Ru106 2.16", "C129": "H138 1.08, C128 1.41, C123 1.49, Ru106 2.19"}, "bader_charges_e": {"O72": -1.32, "H99": 0.19, "Ru106": 0.75, "C123": -0.1, "C124": -0.1, "C127": -0.1, "C128": -0.09, "C129": -0.13}, "gap_eV": {"r²SCAN+rVV10": 1.77, "HSE06-D3(BJ)": 2.82}, "dipole_e_Å": 1.46}, {"state": "the path's end", "is": "a minimum", "energy_eV": -0.1, "lengths_Å": {"H99–C123": 1.09, "Ru106–O72": 2.17, "O72–H99": 2.32, "Ru106–C123": 2.78, "Ru106–C124": 2.4, "Ru106–C127": 2.2, "Ru106–C128": 2.13, "Ru106–C129": 2.24}, "bonded_neighbours_Å": {"O72": "Hf74 2.05, Hf55 2.14, Ru106 2.17", "H99": "C123 1.09", "Ru106": "9 C at 2.13 to 2.40, O72 2.17", "C123": "H99 1.09, H130 1.10, C129 1.51, C124 1.52", "C124": "C127 1.40, C125 1.49, C123 1.52, Ru106 2.40", "C127": "H136 1.08, C124 1.40, C128 1.44, Ru106 2.20", "C128": "H137 1.08, C129 1.41, C127 1.44, Ru106 2.13", "C129": "H138 1.08, C128 1.41, C123 1.51, Ru106 2.24"}, "bader_charges_e": {"O72": -1.28, "H99": 0.05, "Ru106": 0.86, "C123": 0.06, "C124": -0.1, "C127": -0.11, "C128": -0.11, "C129": -0.11}, "gap_eV": {"r²SCAN+rVV10": 2.79, "HSE06-D3(BJ)": 3.9}, "dipole_e_Å": 1.05}, {"state": "the surface after the step", "is": "a minimum", "lengths_Å": {"Ru106–O72": 2.19}, "bonded_neighbours_Å": {"O72": "Hf74 2.03, Hf55 2.08, Ru106 2.19", "Ru106": "C113 2.12, C107 2.12, C112 2.12, C111 2.12, C108 2.14, O72 2.19, O66 2.28, O77 2.28"}, "bader_charges_e": {"O72": -1.3, "Ru106": 0.81}, "gap_eV": {"r²SCAN+rVV10": 2.77, "HSE06-D3(BJ)": 4.09}, "band_edges_from_the_vacuum_eV": {"r²SCAN+rVV10": {"highest_filled": -4.71, "lowest_empty": -1.94}, "HSE06-D3(BJ)": {"highest_filled": -5.45, "lowest_empty": -1.36}}, "dipole_e_Å": 0.6, "other_bonds_since_the_reactants": "O66–Ru106 and O77–Ru106 formed, and O51–Hf55 parted"}, {"state": "the leaving gas", "is": "a molecule of C₇H₁₀", "lengths_Å": {"H99–C123": 1.1}, "bonded_neighbours_Å": {"H99": "C123 1.10", "C123": "H130 1.10, H99 1.10, C129 1.50, C124 1.50", "C124": "C127 1.35, C125 1.49, C123 1.50", "C127": "H136 1.08, C124 1.35, C128 1.46", "C128": "H137 1.08, C129 1.35, C127 1.46", "C129": "H138 1.08, C128 1.35, C123 1.50"}, "bader_charges_e": {"H99": 0.02, "C123": 0.01, "C124": -0.04, "C127": -0.05, "C128": -0.04, "C129": -0.05}, "homo_lumo_gap_eV": {"r²SCAN+rVV10": 3.97, "HSE06-D3(BJ)": 4.78}}, {"state": "the settled product", "bonded_neighbours_Å": {"O72": "Hf74 2.02, Hf55 2.06, Ru106 2.16", "Ru106": "C107 2.09, C113 2.11, C108 2.13, C112 2.14, C111 2.14, O72 2.16, O66 2.34, O70 2.37"}, "bader_charges_e": {"O72": -1.29, "Ru106": 0.87}, "gap_eV": {"r²SCAN+rVV10": 2.77, "HSE06-D3(BJ)": 4.11}, "dipole_e_Å": 0.46}], "vibrations_at_its_top": {"method": "r²SCAN+rVV10, harmonic, with imaginary wavenumbers written as negative", "moving_atoms": "C14H19ORu", "zero_point_energy_less_the_reactants_eV": -0.01, "wavenumbers_per_cm": [3231, 3219, 3217, 3210, 3199, 3196, 3194, 3120, 3111, 3099, 3089, 3064, 3050, 3021, 3014, 3011, 2971, 2962, 2424, 1513, 1508, 1495, 1488, 1485, 1477, 1470, 1448, 1436, 1417, 1405, 1401, 1396, 1393, 1387, 1378, 1360, 1316, 1300, 1285, 1277, 1246, 1236, 1225, 1180, 1111, 1085, 1082, 1076, 1066, 1062, 1060, 1050, 1034, 1020, 991, 982, 963, 951, 927, 914, 903, 890, 884, 881, 868, 858, 837, 830, 800, 787, 752, 682, 618, 609, 602, 575, 570, 478, 455, 443, 429, 401, 371, 358, 341, 339, 271, 256, 247, 227, 208, 200, 188, 144, 122, 101, 92, 87, 77, 66, 62, 44, 34, 27, -264]}, "positions_Å": {"the saddle": "Hf55 4.22 4.74 16.87; O72 5.03 2.94 17.41; Hf74 4.89 1.49 16.01; H99 4.67 2.62 19.14; Ru106 7.01 2.83 19.65; C107 9.10 3.11 19.86; C108 8.95 2.18 18.76; C109 9.55 0.82 18.70; C110 11.01 0.87 18.26; C111 8.20 2.86 17.78; C112 7.93 4.20 18.22; C113 8.52 4.37 19.50; H114 9.63 2.90 20.78; H115 9.47 0.34 19.69; H116 8.97 0.20 18.01; H117 11.41 -0.14 18.18; H118 11.62 1.44 18.96; H119 11.11 1.33 17.28; H120 7.83 2.47 16.84; H121 7.36 4.93 17.67; H122 8.50 5.27 20.09; C123 4.71 2.35 20.25; C124 5.60 1.16 20.42; C125 5.30 -0.16 19.81; C126 6.42 -1.19 19.90; C127 6.60 1.47 21.35; C128 6.47 2.84 21.75; C129 5.41 3.41 21.03; H130 3.65 2.17 20.49; H131 4.40 -0.55 20.31; H132 5.00 -0.02 18.77; H133 6.68 -1.42 20.93; H134 7.31 -0.83 19.39; H135 6.12 -2.12 19.41; H136 7.36 0.79 21.70; H137 7.10 3.35 22.47; H138 5.05 4.43 21.12", "the surface after the step": "Hf55 4.28 4.72 16.88; O72 5.18 2.90 17.35; Hf74 4.74 1.46 15.99; Ru106 7.23 2.13 17.37; C107 8.03 2.06 19.34; C108 8.94 1.40 18.43; C109 9.44 -0.01 18.56; C110 10.96 -0.09 18.50; C111 9.34 2.37 17.45; C112 8.70 3.62 17.75; C113 7.91 3.42 18.92; H114 7.55 1.60 20.19; H115 9.07 -0.42 19.51; H116 9.03 -0.66 17.78; H117 11.30 -1.12 18.62; H118 11.41 0.52 19.29; H119 11.32 0.27 17.54; H120 10.04 2.19 16.65; H121 8.81 4.55 17.22; H122 7.27 4.16 19.37"}}, {"sort": "scission of its Ru–EtCp bond", "equation": "Ru(EtCp)₂ → Ru(EtCp)* + EtCp*", "reacting_bonds": {"where_the_path's_search_began": "with the molecule's Ru brought to an OH bonded to two Hf, and its C to a Hf atom bonded to six O, across the bond between those", "bonds_to_form": ["Ru106–O77", "C107–Hf73"], "bonds_to_break": ["Ru106–C107", "Ru106–C108", "Ru106–C111", "Ru106–C112", "Ru106–C113"], "bonds_free_to_break_or_stay": ["O77–Hf73"]}, "outcome": "Three saddles were found on the path.", "doubts": ["Some of these results are doubtful; see the notes after them."], "values": [{"quantity": "barrier, from the bound molecule to the highest saddle", "eV": {"r²SCAN+rVV10": 3.12, "HSE06-D3(BJ)": 3.33, "optB88-vdW": 3.15, "rev-vdW-DF2": 3.31, "ωB97M-V": 3.22}, "agreement": "The slab's 5 methods with dispersion span 0.21 eV, or 7% of r²SCAN+rVV10's value."}, {"quantity": "energy of the highest saddle, from the reactants apart", "eV": {"r²SCAN+rVV10": 1.72, "HSE06-D3(BJ)": 1.68, "optB88-vdW": 1.61, "rev-vdW-DF2": 2.15, "ωB97M-V": 1.7}, "agreement": "The slab's 5 methods with dispersion agree on the sign, and span 0.54 eV, or 31% of r²SCAN+rVV10's value."}, {"quantity": "reaction energy with all the products on the surface, from the reactants apart", "eV": {"r²SCAN+rVV10": 1.53, "HSE06-D3(BJ)": 1.43, "optB88-vdW": 1.39, "rev-vdW-DF2": 1.91, "ωB97M-V": 1.56}, "agreement": "The slab's 5 methods with dispersion agree on the sign, and span 0.52 eV, or 34% of r²SCAN+rVV10's value."}], "states": [{"state": "saddle 3", "is": "a saddle", "energy_eV": 1.72, "lengths_Å": {"Ru106–O77": 2.19, "C107–Hf73": 2.42, "Ru106–C107": 3.88, "Ru106–C108": 5.28, "Ru106–C111": 5.81, "Ru106–C112": 4.99, "Ru106–C113": 3.66, "O77–Hf73": 2.22}, "angles_deg": {"C107–Ru106–O77": 45, "C108–Ru106–O77": 49, "C111–Ru106–O77": 55, "C112–Ru106–O77": 60, "C113–Ru106–O77": 55, "Hf73–O77–Ru106": 150, "Ru106–C107–Hf73": 82, "O77–Hf73–C107": 75}, "imaginary_wavenumber_per_cm": 58, "bonded_neighbours_Å": {"Hf73": "O76 2.03, O63 2.06, O59 2.08, O77 2.22, O67 2.28, O66 2.28, C107 2.42, C113 2.81", "O77": "H105 0.97, Ru106 2.19, Hf73 2.22, Hf74 2.26", "Ru106": "C127 2.10, C129 2.11, C128 2.11, C123 2.12, C124 2.14, O77 2.19", "C107": "H114 1.08, C108 1.43, C113 1.44, Hf73 2.42", "C108": "C111 1.39, C107 1.43, C109 1.49", "C111": "H120 1.08, C108 1.39, C112 1.41", "C112": "H121 1.08, C113 1.39, C111 1.41", "C113": "H122 1.08, C112 1.39, C107 1.44, Hf73 2.81"}, "bader_charges_e": {"Hf73": 2.65, "O77": -1.27, "Ru106": 0.82, "C107": -0.32, "C108": -0.07, "C111": -0.07, "C112": -0.06, "C113": -0.16, "sum over the atoms from the gas": 0.03}, "gap_eV": {"r²SCAN+rVV10": 2.01, "HSE06-D3(BJ)": 2.92}, "dipole_e_Å": 0.48}, {"state": "the path's end", "is": "a minimum", "energy_eV": 1.53, "lengths_Å": {"Ru106–O77": 2.2, "C107–Hf73": 2.42, "Ru106–C107": 3.95, "Ru106–C108": 5.34, "Ru106–C111": 5.55, "Ru106–C112": 5.22, "Ru106–C113": 3.88, "O77–Hf73": 2.32}, "bonded_neighbours_Å": {"Hf73": "O76 2.03, O59 2.07, O63 2.08, O67 2.28, O66 2.31, O77 2.32, C107 2.42, C113 2.73", "O77": "H105 0.97, Ru106 2.20, Hf74 2.29, Hf73 2.32", "Ru106": "C127 2.09, C128 2.11, C129 2.11, C124 2.13, C123 2.15, O82 2.13, O77 2.20", "C107": "H114 1.08, C108 1.43, C113 1.44, Hf73 2.42", "C108": "C111 1.39, C107 1.43, C109 1.49", "C111": "H120 1.09, C108 1.39, C112 1.41", "C112": "H121 1.08, C113 1.39, C111 1.41", "C113": "H122 1.08, C112 1.39, C107 1.44, Hf73 2.73"}, "bader_charges_e": {"Hf73": 2.65, "O77": -1.27, "Ru106": 0.78, "C107": -0.32, "C108": -0.06, "C111": -0.07, "C112": -0.06, "C113": -0.18, "sum over the atoms from the gas": 0.03}, "gap_eV": {"r²SCAN+rVV10": 1.51, "HSE06-D3(BJ)": 2.39}, "dipole_e_Å": 0.46, "other_bonds_since_the_reactants": "Hf73–C113 and O82–Ru106 formed"}], "notes_on_the_results": {"doubts": ["At saddle 3 none of the step's own bonds is clearly forming or breaking: each is either well beyond a bond's length or little changed by the unstable mode, in which Ru106 moves most. So it's either a very loose saddle or that of another motion on the way, such as a group's turning. Values that rest on it are this path's, and a better path may lie lower."]}}], "rates": {"about": "Rates are by transition-state theory, from each named method's energies on r²SCAN+rVV10's structures, with a value for each temperature. The spread is the range of the methods' logarithms. rev-vdW-DF2 and optB88-vdW are close kin, so their agreement shows little. Gases are ideal, with their translation, rigid rotation, symmetry number and spin. Calculated vibrations are r²SCAN+rVV10's harmonic ones, of the whole molecule and of the surface's light atoms that it engages. A small imaginary one counts as real, and any under 50 cm⁻¹ is raised to that. Estimated vibrations come from a rule of ours, which turns a gas's rigid motions into soft vibrations and is fitted to calculated ones, so their prefactors are only typical ones. On 919 calculated states, most of them outside that fit, it misses the free energy's thermal part by 12% on average (about 13-fold in a rate at 280 °C), and by far more with bulky ligands, so it's shifted to match a like calculated state where there is one. Every site is taken to cover 0.2 nm², to match the calculated one, to ignore its neighbours and to trap each molecule that strikes it while it's empty. Desorption follows from that by detailed balance. “At once” marks a constant over kT/h, about 10¹³ s⁻¹, where this theory fails and no spread is given. A reaction's rate is how fast an unreacted site is converted for good, if that were its only reaction. A product can fall back until its by-product leaves, or until a further step uses it up, which is assumed to take a second. Only the time that a site spends unreacted is counted, so a rate can exceed that step's. The rate includes the wait for a molecule, so it can't exceed the collisions, and methods that all reach that limit may still differ on the barrier. Tunnelling, other conformers and a weakly bound molecule's free gliding are left out, so the spread isn't the whole error. These are single steps on an ideal face, and not rates of growth.", "celsius": [150, 250, 350, 450], "gas_pressure_Pa": 10, "log10_collisions_with_a_site_per_second": [4.2, 4.1, 4.1, 4.1], "the_whole_molecule": {"vibrations": "calculated", "entropy_of_adsorption_J_per_mol_K_at_250_C_and_1_bar": -185, "desorption": {"log10_prefactor_per_second_at_250_C": 17.6, "arrhenius_activation_energy_eV_at_250_C": {"r²SCAN+rVV10": 1.29, "rev-vdW-DF2": 1.05, "optB88-vdW": 1.43, "HSE06-D3(BJ)": 1.54, "ωB97M-V": 1.41}, "log10_rate_constant_per_second": {"r²SCAN+rVV10": [2.2, 5.2, 7.2, 8.6], "rev-vdW-DF2": [5.0, 7.5, 9.1, 10.2], "optB88-vdW": [0.5, 3.8, 6.0, 7.6], "HSE06-D3(BJ)": [-0.7, 2.8, 5.2, 6.8], "ωB97M-V": [0.8, 4.0, 6.2, 7.7], "spread": [5.7, 4.7, 3.9, 3.4]}}, "log10_share_of_sites_taken_if_it_did_not_react": {"r²SCAN+rVV10": [0.0, -1.1, -3.1, -4.5], "rev-vdW-DF2": [-0.9, -3.3, -5.0, -6.1], "optB88-vdW": [0.0, -0.2, -1.9, -3.5], "HSE06-D3(BJ)": [0.0, 0.0, -1.1, -2.8], "ωB97M-V": [0.0, -0.3, -2.1, -3.7], "spread": [0.9, 3.3, 3.9, 3.3]}}, "reactions": [{"equation": "O–H* + Ru(EtCp)₂ → O–Ru(EtCp)* + EtCpH", "vibrations": "calculated", "over_its_transition_state_from_the_bound_molecule": {"log10_prefactor_per_second_at_250_C": 11.8, "arrhenius_activation_energy_eV_at_250_C": {"r²SCAN+rVV10": 2.02, "rev-vdW-DF2": 1.93, "optB88-vdW": 1.89, "HSE06-D3(BJ)": 2.32, "ωB97M-V": 2.38}, "log10_rate_constant_per_second": {"r²SCAN+rVV10": [-12.2, -7.6, -4.5, -2.3], "rev-vdW-DF2": [-11.1, -6.7, -3.8, -1.6], "optB88-vdW": [-10.7, -6.4, -3.5, -1.4], "HSE06-D3(BJ)": [-15.8, -10.5, -6.9, -4.4], "ωB97M-V": [-16.5, -11.1, -7.4, -4.8], "spread": [5.8, 4.7, 3.9, 3.4]}}, "log10_reverse_rate_constant_per_second": {"r²SCAN+rVV10": [4.6, 6.2, 7.3, 8.2], "rev-vdW-DF2": [4.9, 6.5, 7.6, 8.4], "optB88-vdW": [4.6, 6.2, 7.4, 8.2], "HSE06-D3(BJ)": [5.2, 6.7, 7.8, 8.5], "ωB97M-V": [4.6, 6.3, 7.4, 8.2], "spread": [0.6, 0.5, 0.5, 0.3]}, "desorption_of_its_by_product": {"log10_prefactor_per_second_at_250_C": 18.7, "arrhenius_activation_energy_eV_at_250_C": {"r²SCAN+rVV10": 1.26, "rev-vdW-DF2": 1.2, "optB88-vdW": 1.33, "HSE06-D3(BJ)": 1.11, "ωB97M-V": 1.03}, "log10_rate_constant_per_second": {"r²SCAN+rVV10": [3.7, 6.6, 8.5, 9.9], "rev-vdW-DF2": [4.4, 7.1, 9.0, 10.3], "optB88-vdW": [2.9, 5.9, 8.0, 9.4], "HSE06-D3(BJ)": [5.5, 8.1, 9.8, 11.0], "ωB97M-V": [6.4, 8.8, 10.4, 11.5], "spread": [3.5, 2.9, 2.4, 2.1]}}, "log10_chance_that_a_colliding_molecule_reacts_before_it_leaves": {"r²SCAN+rVV10": [-15.3, -13.0, -11.7, -10.8], "rev-vdW-DF2": [-16.9, -14.3, -12.9, -11.8], "optB88-vdW": [-13.0, -10.7, -9.6, -9.0], "HSE06-D3(BJ)": [-15.3, -13.3, -12.1, -11.2], "ωB97M-V": [-17.3, -15.1, -13.6, -12.5], "spread": [4.3, 4.4, 4.0, 3.5]}, "log10_rate_per_site_per_second_if_it_were_the_only_reaction": {"r²SCAN+rVV10": [-13.1, -8.9, -7.6, -6.8], "rev-vdW-DF2": [-12.7, -10.2, -8.8, -7.8], "optB88-vdW": [-12.5, -7.1, -5.5, -4.9], "HSE06-D3(BJ)": [-16.0, -10.6, -8.0, -7.1], "ωB97M-V": [-16.5, -11.3, -9.5, -8.4], "spread": [4.0, 4.2, 4.0, 3.5]}}, {"equation": "Ru(EtCp)₂ → Ru(EtCp)* + EtCp*", "note": "By r²SCAN+rVV10 at 150 °C its product mostly falls back, so its rate rests on the assumed further step, and would be higher if that is quicker.", "vibrations": "calculated and estimated", "over_its_transition_state_from_the_bound_molecule": {"log10_prefactor_per_second_at_250_C": 11.8, "log10_rate_constant_per_second": {"r²SCAN+rVV10": [-24.7, -17.7, -13.0, -9.6], "rev-vdW-DF2": [-27.0, -19.6, -14.6, -10.9], "optB88-vdW": [-25.1, -18.0, -13.2, -9.8], "HSE06-D3(BJ)": [-27.2, -19.7, -14.7, -11.0], "ωB97M-V": [-25.9, -18.7, -13.8, -10.2], "spread": [2.5, 2.0, 1.7, 1.4]}}, "log10_rate_per_site_per_second_if_it_were_the_only_reaction": {"r²SCAN+rVV10": [-35.0, -29.6, -27.2, -25.5], "rev-vdW-DF2": [-37.6, -33.3, -30.3, -28.2], "optB88-vdW": [-35.1, -28.8, -26.1, -24.6], "HSE06-D3(BJ)": [-36.7, -30.0, -26.5, -24.8], "ωB97M-V": [-36.8, -30.3, -27.5, -25.8], "spread": [2.6, 4.5, 4.2, 3.6]}}]}, "notes_on_the_results": {"doubts": ["The bound molecule comes within 2.5 Å of its periodic image, so its energy includes that contact."]}, "run_times": ["placing of the adsorbate's starts, by geometry alone: 4 s on 4 vCPUs (AMD EPYC).", "relaxations with a learned potential, and not DFT, 2 runs (138 atoms): 2 to 53 s each on one shared H100.", "anneals by molecular dynamics, and relaxations with a learned potential, and not DFT, 3 runs (121 to 138 atoms): 30 to 46 s each on one shared H100.", "search for poses with the learned potential PET-MAD-S 1.6.0 and D3 (138 atoms): 1,319 s on 16 vCPUs (Intel Xeon).", "r²SCAN+rVV10 relaxation, with the learned potential PET-MAD choosing the steps, 15 runs (105 to 138 atoms): 51 to 406 s each on 16 vCPUs (AMD EPYC, Intel Xeon).", "r²SCAN+rVV10 single point, with a search for lower electronic states, 20 runs (105 to 138 atoms): 91 to 389 s each on 16 vCPUs (AMD EPYC).", "r²SCAN+rVV10 relaxation of a molecule in the DFT code, with the learned potential PET-MAD choosing the steps, 2 runs (33 atoms): 48 to 336 s each on 16 vCPUs (AMD EPYC).", "r²SCAN+rVV10 single point of a molecule in the DFT code, with a search for lower electronic states (33 atoms): 36 s on 16 vCPUs (AMD EPYC).", "search for the step's paths with the learned potential PET-MAD and D3(BJ), 2 runs (138 atoms): 8,455 to 14,178 s each on 16 vCPUs (AMD EPYC).", "first guesses at the step's saddles with the learned potential PET-MAD and D3(BJ), 2 runs (138 atoms): 688 to 717 s each on 16 vCPUs (AMD EPYC).", "searches for saddles and their ends with a learned potential, and not DFT, 6 runs (138 atoms): 23 to 525 s each on one shared H100.", "turning groups about their bonds, with no energies, 2 runs: 2 to 3 s each on 4 vCPUs (Intel Xeon).", "checks of the proposed structures with the learned potential PET-MAD and D3(BJ), 2 runs (138 atoms): 256 to 561 s each on 8 vCPUs (AMD EPYC).", "r²SCAN+rVV10 search for saddles and their ends in the DFT code, with the learned potential PET-MAD choosing the steps, 2 runs (138 atoms): 2,773 to 3,867 s each on 16 vCPUs (AMD EPYC).", "r²SCAN+rVV10 relaxation of a molecule in the DFT code, with the learned potential PET-MAD choosing the steps (17 atoms): 49 s on 8 vCPUs (AMD EPYC).", "r²SCAN+rVV10 single point of a molecule in the DFT code, with a search for lower electronic states (17 atoms): 79 s on 8 vCPUs (AMD EPYC).", "rev-vdW-DF2 single point, with a search for lower electronic states, 3 runs (105 to 138 atoms): 53 to 96 s each on 16 vCPUs (AMD EPYC).", "optB88-vdW single point, with a search for lower electronic states, 3 runs (105 to 138 atoms): 46 to 103 s each on 16 vCPUs (AMD EPYC, Intel Xeon).", "HSE06-D3(BJ) single point, with a search for lower electronic states, 2 runs (105 to 121 atoms): 24 to 25 s each on one H200.", "ωB97M-V single point, with a search for lower electronic states (121 atoms): 72 s on one H100.", "rev-vdW-DF2 single point of a molecule in the DFT code, with a search for lower electronic states (33 atoms): 32 s on 16 vCPUs (AMD EPYC).", "optB88-vdW single point of a molecule in the DFT code, with a search for lower electronic states (33 atoms): 22 s on 16 vCPUs (AMD EPYC).", "HSE06-D3(BJ) single point of a molecule in the DFT code, with a search for lower electronic states (33 atoms): 10 s on one H200.", "ωB97M-V single point of a molecule in the DFT code, with a search for lower electronic states (33 atoms): 20 s on one H200.", "rev-vdW-DF2 single point of a molecule in the DFT code, with a search for lower electronic states (17 atoms): 29 s on 8 vCPUs (AMD EPYC).", "optB88-vdW single point of a molecule in the DFT code, with a search for lower electronic states (17 atoms): 31 s on 8 vCPUs (AMD EPYC).", "HSE06-D3(BJ) single point of a molecule in the DFT code, with a search for lower electronic states (17 atoms): 45 s on 8 vCPUs (AMD EPYC).", "ωB97M-V single point of a molecule in the DFT code, with a search for lower electronic states (17 atoms): 100 s on 8 vCPUs (AMD EPYC).", "ωB97M-V single point, with a search for lower electronic states, 2 runs (105 to 138 atoms): 50 to 51 s each on one H200.", "rev-vdW-DF2 single points on 4 structures in the DFT code, with a search for lower electronic states (138 atoms): 334 s on 16 vCPUs (AMD EPYC).", "optB88-vdW single points on 4 structures in the DFT code, with a search for lower electronic states (138 atoms): 316 s on 16 vCPUs (AMD EPYC).", "HSE06-D3(BJ) single points on 4 structures in the DFT code, with a search for lower electronic states (138 atoms): 81 s on one H200.", "ωB97M-V single points on 4 structures in the DFT code, with a search for lower electronic states (138 atoms): 256 s on one H200.", "rev-vdW-DF2 single points on 5 structures in the DFT code, with a search for lower electronic states (138 atoms): 418 s on 16 vCPUs (AMD EPYC).", "optB88-vdW single points on 5 structures in the DFT code, with a search for lower electronic states (138 atoms): 465 s on 16 vCPUs (AMD EPYC).", "HSE06-D3(BJ) single points on 5 structures in the DFT code, with a search for lower electronic states (138 atoms): 112 s on one H100.", "ωB97M-V single points on 5 structures in the DFT code, with a search for lower electronic states (138 atoms): 349 s on one H200.", "r²SCAN+rVV10 force constants by finite differences in the DFT code, 14 runs (33 to 138 atoms): 222 to 1,749 s each on 16 vCPUs (AMD EPYC).", "HSE06-D3(BJ) single point, with a search for lower electronic states (138 atoms): 25 s on one H100.", "r²SCAN+rVV10 force constants by finite differences in the DFT code (17 atoms): 766 s on 8 vCPUs (AMD EPYC)."]}